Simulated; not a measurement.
{"material": "amorphous Sc₂O₃", "defect": "Si in place of Sc", "method": "These results are calculated by density functional theory, in the hybrid HSE06 unless a key names another functional. The film is modelled by 6 periodic cells, with no surface, which were chosen from 11 for a low energy and a wide gap. First the learned potential PET-MAD-S 1.6 quenched them from the melt at about 300 K/ps, with springs to keep hot anions from pairing. r²SCAN then aged each by keeping whichever of over 100 local disturbances lowered it, and r²SCAN+rVV10 relaxed it to zero stress. Plain r²SCAN then relaxed its atoms once more. Each site is a random Sc atom of a cell. The film only relaxes about the defect, and isn't melted or annealed with it, so an impurity that was there during growth may be bonded otherwise. Our plane-wave PAW DFT code relaxed each charge at fixed volume and spin, first in r²SCAN (500 eV) from distorted starts and from the neighbouring charges' structures, and then in HSE06 (450 eV) from the best of those, at Γ. Spin–orbit coupling and zero-point motion are left out. Charged cells have Kumagai and Oba's correction, and vertical levels that of Gake et al., both in our own code, with the film's dielectric constants from perturbation theory in r²SCAN, at Γ in one to three of its cells. A carrier that is trapped away from the defect gets a point charge of its own, even in a neutral cell. With a distant carrier the correction is rough, and can be off by more than the error stated below.", "known_error": "In our tests, mostly on vacancies, H and main-group guests in oxides and nitrides, a site's thermodynamic level in HSE06 moved by 0.05 eV in VASP at the same structures (root mean square), by 0.2 in a cell four times as large, and by 0.2 with 60% more starts, which moved a mean of six sites by 0.1. Most hardly moved, and a few by 1 eV or more. Those starts moved HSE06's vertical levels by 0.4 eV, and formation energies in both HSE06 and r²SCAN by 0.2, apart from two sites in Si₃N₄. Where we compared them, HSE06's gaps of such cells lay from about 1.5 eV under measured ones (SiO₂ and AlN) to about 1 over (Nb₂O₅), so whether a level near an edge is in a real film's gap isn't settled.", "check_against_measurements": "In HSE06, eleven vertical levels in amorphous oxides were 0.9 eV from measured absorption, photoemission and detrapping energies (root mean square), which misses our bar of 0.6, though an absorption also has the attraction that these leave out. The error in a change was 1.2 eV, against 2.1 for predicting none. HSE06's thermodynamic levels in two silicate glasses failed against redox potentials in melts: under 80% of pairs were in order, and changes were worse than predicting none. A melt compensates each charge and these cells don't, and the errors follow the defect's charge, by about 1 eV for each unit.", "definitions": "A level is the Fermi level at which two relaxed charges are equal in energy, whatever barrier lies between them. A vertical level keeps the atoms of its first charge, and has no attraction between electron and hole. Each method's edges are its own highest filled and lowest empty levels of the same cell with nothing added. They can be tail states, and they and the film's own traps can lie on the miscoordinated atoms that a fast quench leaves. U is the level at which a charge gains an electron less that at which it loses one. It is given only at sites where every carrier is on or beside the defect, and the spin on the Si changes in both steps with no bond between anions made or broken, so its mean needn't be the difference of the mean levels. A carrier counts as spread if under about half of it lies in a sphere of 15 atoms' volume. So small a cell can't hold a shallow, hydrogen-like state. A state with no unpaired electron is spin-restricted. Each method has its own state of each charge, which is the lowest that it found, except that one with a spread carrier has to be 0.7 eV lower to count, and one with a carrier trapped elsewhere 0.5 eV. Charges that weren't tried can be lower, as the film itself can trap further carriers. A bond is any contact within 0.45 Å of the covalent radii's sum that no third atom bridges at over 80°. But two cations, or two anions, that have two N or O neighbours in common count as bonded only if they share a filled orbital near the gap. Formation energies have the Fermi level at the method's own valence edge, and exchange atoms with Si and hcp Sc. They leave out what the glass itself gained, where undoing the defect shows a gain. If the Si held all the change, its formal valence would be the charge plus 3. An atom's spin or share is that in its Voronoi cell. Where a state lists contacts between the film's cations, two that have an N or O neighbour in common appear only if they share a filled orbital near the gap. A real bond can be missing from that list.", "charges_tried": ["+1", "0", "−1"], "site": "5 of 6", "place_angstrom": [5.51, 6.31, 3.33], "bonds_of_the_Sc_that_was_there_in_r2scan": "O at 1.98, O at 2.05, O at 2.06, O at 2.07, O at 2.22 Å", "the_host_cells_atoms_by_number_of_bonds_in_r2scan": {"O": {"3": 8, "4": 53, "5": 2}, "Sc": {"5": 11, "6": 26, "7": 5}}, "structure_before_relaxing_made_from_the_r2scan_host": {"lattice_angstrom": [[10.518, -0.123, 0.108], [-0.118, 10.982, 0.083], [0.105, 0.084, 10.846]], "positions_angstrom": {"O1": [6.5, -0.03, 3.46], "O2": [6.84, 2.67, 5.05], "O3": [3.23, 4.29, 2.77], "O4": [3.95, -0.95, 3.33], "O5": [5.04, 7.86, 0.3], "O6": [5.99, 0.11, 6.39], "O7": [1.18, 1.28, 5.27], "O8": [9.23, 2.09, 10.16], "O9": [8.89, 8.97, 6.63], "O10": [5.4, 5.91, -1.46], "O11": [10.9, 10.58, 10.19], "O12": [6.25, -0.32, 0.74], "O13": [9.0, -0.37, 1.39], "O14": [6.27, 8.39, 5.98], "O15": [8.16, 3.49, 7.5], "O16": [5.26, 9.25, 8.31], "O17": [3.16, 1.71, 8.37], "O18": [5.86, 2.42, 2.44], "O19": [6.55, 3.13, 10.33], "O20": [8.63, 0.66, 7.03], "O21": [10.67, 5.75, 2.15], "O22": [0.53, 10.8, 7.45], "O23": [5.48, 3.18, 7.77], "O24": [0.5, 2.74, 8.07], "O25": [7.52, 6.22, 3.82], "O26": [0.6, 2.98, 2.21], "O27": [2.74, 4.35, 7.74], "O28": [1.46, 2.12, 10.8], "O29": [7.48, 7.95, 8.78], "O30": [11.72, 0.1, 1.99], "O31": [9.42, 0.78, 4.06], "O32": [5.35, 4.83, 4.64], "O33": [3.49, 9.95, 0.95], "O34": [5.79, 8.33, 3.07], "O35": [3.35, 1.62, 3.09], "O36": [3.02, 10.1, 9.26], "O37": [5.55, 5.5, 1.45], "O38": [8.7, 8.67, 3.5], "O39": [9.23, 3.96, 4.58], "O40": [8.34, 5.58, 9.3], "O41": [8.46, 2.61, 1.83], "O42": [0.13, 5.57, 7.64], "O43": [3.38, 10.1, 5.92], "O44": [1.27, 3.91, 5.24], "O45": [11.55, 6.57, 4.77], "O46": [8.19, 5.34, 1.13], "O47": [3.52, 7.18, 3.81], "O48": [-0.1, 8.02, 9.47], "O49": [8.73, 6.26, 6.18], "O50": [6.28, 5.56, 6.9], "O51": [2.6, 6.85, 1.38], "O52": [7.87, 8.06, 0.92], "O53": [2.52, 6.78, 9.68], "O54": [5.7, 11.73, 9.17], "O55": [8.25, 10.55, 9.48], "O56": [1.39, 8.05, 7.1], "O57": [3.48, 4.03, 10.62], "O58": [3.83, 2.79, 5.69], "O59": [3.76, 6.68, 6.73], "O60": [0.93, 9.63, 4.45], "O61": [-0.04, 8.36, 1.3], "O62": [3.76, 12.43, 0.53], "O63": [0.44, 4.79, 10.35], "Sc64": [4.93, 9.73, 10.27], "Sc65": [2.27, 8.16, 5.33], "Sc66": [4.77, 0.51, 2.03], "Sc67": [1.0, 6.9, 11.03], "Sc68": [4.08, 6.03, 10.86], "Sc69": [-0.15, 9.83, 2.69], "Sc70": [2.46, 0.13, 4.19], "Sc71": [1.27, 9.39, 8.56], "Sc72": [10.0, 0.84, 8.66], "Sc73": [1.88, 3.52, 9.44], "Sc74": [7.03, 6.83, 10.56], "Sc75": [2.06, 2.59, 6.62], "Sc76": [2.07, 5.88, 3.12], "Sc77": [4.53, 3.13, 3.89], "Sc78": [4.14, 10.96, 7.67], "Sc79": [3.9, 8.4, 2.1], "Sc80": [8.91, 6.89, 2.31], "Sc81": [9.2, 7.08, 8.05], "Sc82": [9.27, 9.21, -0.13], "Sc83": [2.1, 6.3, 7.84], "Sc84": [7.44, 4.71, 5.33], "Sc85": [7.19, 9.55, 2.24], "Sc86": [7.39, 1.07, 10.39], "Sc87": [6.74, 4.52, 8.58], "Sc88": [9.63, 4.0, 8.81], "Sc89": [10.09, -0.31, 5.8], "Sc90": [7.99, 7.82, 5.19], "Sc91": [4.67, 2.43, 9.55], "Sc92": [5.48, 7.33, 7.62], "Sc93": [4.44, 4.57, 6.56], "Sc94": [2.24, 11.23, 10.89], "Sc95": [7.3, 9.84, 7.71], "Sc96": [10.63, 2.53, 4.25], "Sc97": [6.94, 1.9, 6.86], "Sc98": [2.62, 2.8, 1.51], "Sc99": [7.62, 1.66, 3.51], "Sc100": [6.74, 3.82, 1.28], "Sc101": [9.84, 4.16, 1.33], "Sc102": [5.27, 9.84, 4.9], "Sc103": [-0.06, 5.33, 5.59], "Sc104": [-0.33, 1.41, 0.99], "Si105": [5.51, 6.31, 3.33]}}, "gap_in_hse06_ev": 5.32, "gap_in_r2scan_ev": 4.04, "levels": [{"charges": "+1/0", "above_valence_edge_in_hse06_ev": 4.88, "below_conduction_edge_in_hse06_ev": 0.44, "above_valence_edge_in_r2scan_ev": 3.95, "notes_on_hse06": ["Here a carrier lies mainly on the film's atoms beyond the defect's first neighbours at charge 0, in a trap that the film has anyway or that the defect made."]}, {"charges": "0/−1", "above_valence_edge_in_hse06_ev": 4.43, "below_conduction_edge_in_hse06_ev": 0.89, "above_valence_edge_in_r2scan_ev": 3.75, "notes_on_hse06": ["Here a carrier lies mainly on the film's atoms beyond the defect's first neighbours at charge 0, in a trap that the film has anyway or that the defect made."]}, {"charges": "+1/−1", "above_valence_edge_in_hse06_ev": 4.66, "below_conduction_edge_in_hse06_ev": 0.67, "above_valence_edge_in_r2scan_ev": 3.85}], "vertical_levels": [{"from_charge": "−1", "to_charge": "0", "above_valence_edge_in_hse06_ev": 1.78, "below_conduction_edge_in_hse06_ev": 3.54}], "states_in_hse06": [{"charge": "+1", "unpaired_electrons": 0, "lowest_of_the_charges_tried_at_fermi_levels": "below 4.66 eV", "formation_energy_in_r2scan_ev": -0.18, "correction_included_in_hse06_ev": -0.04, "bonds_of_the_added_Si": "O at 1.65, O at 1.65, O at 1.65, O at 1.66 Å", "unpaired_electrons_tried_in_either_method": [0], "starts": {"HSE06": 1, "r²SCAN": 7}, "largest_force_ev_per_angstrom": 0.033, "relaxed_positions_of_atoms_that_moved_over_0.15_angstrom": {"O21": [10.71, 5.69, 2.02], "O25": [7.58, 6.16, 3.69], "O32": [5.4, 5.18, 4.34], "O34": [5.76, 7.83, 3.08], "O37": [5.67, 5.48, 1.75], "O43": [3.34, 10.31, 5.96], "O45": [11.21, 6.69, 4.61], "O47": [3.12, 7.38, 3.87], "O58": [3.82, 3.05, 5.58], "O60": [0.83, 9.77, 4.46], "Sc65": [1.93, 8.23, 5.23], "Sc75": [2.06, 2.71, 6.53], "Sc77": [4.51, 3.3, 3.78], "Sc79": [3.88, 8.28, 2.22], "Sc102": [5.21, 9.93, 5.06], "Si105": [5.99, 6.2, 3.19]}}, {"charge": "0", "unpaired_electrons": 1, "carriers": "some trapped elsewhere in the film", "formation_energy_in_r2scan_ev": 3.77, "bonds_of_the_added_Si": "O at 1.64, O at 1.65, O at 1.65, O at 1.66 Å", "shortest_new_or_shortened_unbridged_contacts_between_the_films_cations": ["Sc101–Sc104 at 2.71 Å"], "atoms_with_most_spin": [{"atom": "Sc104", "spin": 0.39, "from_the_added_atom_angstrom": 6.8, "bonds": "O at 2.09, O at 2.15, O at 2.17, O at 2.28, O at 2.28, O at 2.29, O at 2.68, Sc at 2.71 Å"}, {"atom": "Sc101", "spin": 0.36, "from_the_added_atom_angstrom": 4.9, "bonds": "O at 2.07, O at 2.07, O at 2.11, O at 2.12, O at 2.18, Sc at 2.71, O at 2.79 Å"}], "other_minima": [{"uncorrected_energy_over_this_in_hse06_ev": 0.52, "unpaired_electrons": 1, "carriers": "on or beside the defect"}], "unpaired_electrons_tried_in_either_method": [1], "starts": {"HSE06": 2, "r²SCAN": 16}, "largest_force_ev_per_angstrom": 0.008, "relaxed_positions_of_atoms_that_moved_over_0.15_angstrom": {"O21": [10.72, 5.68, 2.0], "O25": [7.58, 6.14, 3.69], "O30": [11.79, 0.05, 2.12], "O31": [9.34, 0.87, 4.16], "O32": [5.39, 5.18, 4.37], "O34": [5.76, 7.82, 3.1], "O37": [5.65, 5.48, 1.77], "O45": [11.23, 6.67, 4.62], "O47": [3.11, 7.4, 3.86], "O58": [3.82, 3.06, 5.58], "O60": [0.79, 9.73, 4.47], "O63": [0.51, 4.77, 10.19], "Sc65": [1.96, 8.25, 5.25], "Sc70": [2.4, 0.18, 4.05], "Sc77": [4.51, 3.31, 3.77], "Sc79": [3.88, 8.27, 2.21], "Sc80": [9.02, 6.81, 2.23], "Sc101": [9.85, 4.01, 1.12], "Sc102": [5.18, 9.9, 5.04], "Si105": [5.99, 6.19, 3.21]}}, {"charge": "−1", "unpaired_electrons": 0, "carriers": "on or beside the defect", "lowest_of_the_charges_tried_at_fermi_levels": "above 4.66 eV", "formation_energy_in_r2scan_ev": 7.52, "correction_included_in_hse06_ev": 0.18, "bonds_of_the_added_Si": "O at 1.69, O at 1.72, O at 1.75, Sc at 3.03 Å", "other_minima": [{"uncorrected_energy_over_this_in_hse06_ev": 0.51, "unpaired_electrons": 2, "carriers": "some trapped elsewhere in the film"}], "unpaired_electrons_tried_in_either_method": [0, 2], "starts": {"HSE06": 2, "r²SCAN": 31}, "largest_force_ev_per_angstrom": 0.017, "relaxed_positions_of_atoms_that_moved_over_0.15_angstrom": {"O4": [4.1, -0.93, 3.3], "O5": [5.14, 7.7, 0.13], "O8": [9.25, 1.96, 10.23], "O10": [4.66, 5.8, -2.19], "O12": [6.21, -0.48, 0.8], "O14": [6.25, 8.53, 5.91], "O19": [6.61, 2.79, 10.39], "O29": [7.36, 7.89, 8.66], "O32": [5.45, 5.19, 4.43], "O33": [3.44, 9.71, 0.93], "O34": [5.87, 7.82, 3.02], "O37": [5.94, 5.15, -0.17], "O45": [11.37, 6.58, 4.69], "O47": [3.13, 7.45, 3.73], "O51": [2.71, 6.69, 1.27], "O53": [2.43, 7.04, 9.61], "O54": [5.61, 11.58, 9.27], "O56": [1.19, 8.03, 7.12], "O58": [3.86, 3.11, 5.66], "O59": [3.54, 6.81, 6.49], "Sc65": [2.1, 8.12, 5.32], "Sc68": [4.11, 6.01, 10.56], "Sc77": [4.59, 3.33, 3.85], "Sc79": [3.97, 8.2, 2.12], "Sc86": [7.37, 0.93, 10.45], "Sc87": [6.6, 4.67, 8.66], "Sc92": [5.33, 7.41, 7.43], "Sc93": [4.4, 4.72, 6.72], "Sc94": [2.24, 11.11, 11.01], "Sc102": [5.23, 10.01, 5.02], "Si105": [6.07, 6.1, 3.14]}}]}